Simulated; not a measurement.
{"formula": "Ca3Pt4Ge4", "space_group": "Immm", "property": "plasma frequency and Fermi velocity", "method": {"name": "r²SCAN", "program": "The DFT code and BoltzTraP2 26.3.1", "known_error": "In our tests on 28 metals, its plasma frequencies missed the measured ones by 13% in the median and were mostly too high, most of all in the magnets Fe and FeSn, at 1.7 and 2.6 times the measured."}, "notes": ["BoltzTraP2 interpolated the bands from 3338 irreducible k-points. The sums over the Fermi surface are at 300 K, without spin–orbit coupling. The plasma frequency is Drude's, unscreened. All electrons are taken to have one mean free path λ, which isn't calculated. Correlations that make electrons heavier are left out."], "structure": {"cell": {"a": 4.248, "b": 4.242, "c": 24.767}, "sites": [["Ca", "2a", 0, 0, 0], ["Ca", "4j", 0.5, 0, 0.3556], ["Pt", "4i", 0, 0, 0.2474], ["Pt", "4j", 0.5, 0, 0.0975], ["Ge", "4i", 0, 0, 0.4511], ["Ge", "4j", 0.5, 0, 0.1952]], "relaxed_in": "r²SCAN", "starting_structure": "a calculated one from the Alexandria database"}, "values": {"plasma_frequency_eV": 4.04, "rms_fermi_velocity_1e5_m_per_s": 5.63, "resistivity_times_mean_free_path_1e-16_ohm_m2": 17.7, "lowest_plasma_frequency_eV": 2.63, "highest_plasma_frequency_eV": 4.73, "resistivity_times_mean_free_path_along_best_axis_1e-16_ohm_m2": 13.2, "resistivity_times_mean_free_path_along_worst_axis_1e-16_ohm_m2": 42.2}, "ground_state": {"method": "r²SCAN", "program": "dft", "energy_above_hull_meV_per_atom": 15, "magnetic_order": "none"}, "notes_on_the_results": {"notes": ["The plasma frequency is 4.73 eV along b, 4.42 along a and 2.63 along c, with a root mean square of 4.04. On their own k-mesh, these sums have 0.40 states per eV and atom at the Fermi level.", "The resistivity times λ is 13.2 × 10⁻¹⁶ Ω m² along b, 14.2 along a and 42.2 along c, with a harmonic mean of 17.7."]}, "run_times": {"this_property": ["r²SCAN single point with band energies, 11 runs (11 atoms, 200 k-points): from 15 s (bands at 75 k-points) to 41 s (bands at 1,149 k-points) on 16 vCPUs (AMD EPYC), summing to 4.7 min.", "BoltzTraP2, band interpolation and Boltzmann transport, 4 runs (11 atoms, 9 bands): from 4 s (75 irreducible k-points) to 9 s (1,149 irreducible k-points) on 4 vCPUs (AMD EPYC), summing to 23 s.", "BoltzTraP2, band interpolation and Boltzmann transport (11 atoms, 9 bands, 3,338 irreducible k-points): 36 s on 32 vCPUs (AMD EPYC).", "Together these used 96 vCPU-minutes."]}}